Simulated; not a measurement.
{"formula": "La2O3", "space_group": "Ia-3", "property": "relaxed structure and formation energy", "method": {"name": "r²SCAN", "program": "dft", "known_error": "On oxides and halides in our tests, it missed measured formation enthalpies by 0.07 eV per atom and volumes by 1% on average. Its competing phases and elements may have used one too. Put on one zero, their energies agreed within 0.13 meV per atom in nine of ten, but about one magnetic run in fifty ended in another state."}, "notes": ["A learned potential took the relaxation's first steps, and DFT finished it. No distortion of lower symmetry was looked for, except any that an order of spins or orbitals brings, so the crystal may be unstable against one.", "The hull is built from a list of measured and predicted phases of these elements, in the same method. Most of those were relaxed by a learned potential and then loosely by DFT, which in a few left the potential's cell as it was.", "A label such as La1 counts that element's sites, in the structure's order.", "The formation energy is relative to double hcp La and O₂ molecules.", "The gap in r²SCAN is typically 20 to 30% too narrow, by our tests."], "structure": {"cell": {"a": 11.379}, "sites": [["La", "8a", 0, 0, 0], ["La", "24d", 0.2789, 0, 0.25], ["O", "48e", 0.102, 0.1393, 0.6285]], "relaxed_in": "r²SCAN", "before_relaxation": {"source": "a calculated one from the Materials Project", "space_group": "Ia-3", "cell": {"a": 11.36}, "sites": [["La", "8a", 0, 0, 0], ["La", "24d", 0.2785, 0, 0.25], ["O", "48e", 0.1021, 0.1395, 0.6283]]}}, "values": {"formation_energy_eV_per_atom": -3.68, "energy_above_hull_meV_per_atom": 0, "cohesive_energy_eV_per_atom": 6.96, "band_gap_eV": 3.88, "gap_is_direct": false, "least_direct_gap_eV": 4.05, "density_g_per_cm3": 5.87, "volume_Å3_per_atom": 18.42, "magnetic_order": "none", "dimensions_of_bonding": 3, "is_polar": false, "nearest_neighbours_Å": {"La–O": 2.42}, "neighbours": {"La1": "6 O at 2.45 Å [LaO₆ octahedron, angles 78 to 102°]", "La2": "6 O (4 at 2.42 and 2 at 2.50 Å)", "O": "4 La (2 at 2.42, 1 at 2.45 and 1 at 2.50 Å)"}, "shortest_distances_of_other_pairs_Å": {"La–La": 3.8}, "lowest_mixture_of_other_formulas": [{"formula": "La7O12", "space_group": "R-3", "share_of_atoms": 0.76, "formation_energy_eV_per_atom": -3.291, "structure_is_by_analogy": true}, {"formula": "LaO", "space_group": "Fm-3m", "share_of_atoms": 0.24, "formation_energy_eV_per_atom": -3.056, "structure_is_from": "the Materials Project"}], "energy_above_that_mixture_meV_per_atom": -446}, "measured": ["Measured at an unlisted temperature: a = 11.420 Å (Bommer, Zeitschrift für anorganische und allgemeine Chemie 241, 273, 1939; COD 1537842). Cells that old were often given in kX units, and so may be 0.2% too short. The relaxed volume is 1.1% smaller. Only the cell is compared, since that entry's coordinates are uncertain.", "Measured on La2O3 (P-3m1): cohesive energy 7.052 eV per atom (heats of formation).", "Measured: density 5.898 g/cm³ (cubic).", "Measured on La2O3 (P-3m1): formation enthalpy -1792 kJ/mol (powder, 298.15 K, assessed combustion and solution calorimetry).", "Measured on La2O3 (A-type, P-3m1): formation enthalpy -1793.7 kJ/mol (298 K).", "Measured on La2O3 (P-3m1): formation enthalpy -430.5 kcal/mol (298 K).", "Measured on La2O3 (C-form, Ia-3): optical gap 5.6 eV (film, onset of strong absorption, UV absorption edge).", "Measured: volume 18.62 Å³/atom (diffraction)."], "notes_on_the_results": {"notes": ["Through its 6 O, each La shares edges with 6 La, and corners with 6 La (La–O–La 122 to 124°).", "Another structure of this formula, one from the Materials Project in space group P-3m1, lies 3 meV per atom below the crystal, which counts as a tie, and its volume is about 11% smaller.", "The relaxed crystal is itself among the listed phases, one from the Materials Project, and the Materials Project or the COD lists a sample in its space group.", "No moments survive from a start with parallel spins.", "The band gap is indirect, from H to Γ. The least direct gap lies at Γ."]}, "run_times": {"relaxation_and_ground_state": ["The learned potential PET-MAD, first guess at the structure, which DFT may not use (40 atoms): 15 s on 4 vCPUs (AMD EPYC).", "r²SCAN single point, 2 runs (40 atoms): 11 s (4×4×4 k-mesh) and 12 s (3×3×3 k-mesh, spin-polarised) on 16 vCPUs (AMD EPYC).", "r²SCAN relaxation (40 atoms, 3×3×3 k-mesh, 6 steps): 13 s on 16 vCPUs (AMD EPYC).", "r²SCAN single point with band energies, 3 runs (40 atoms, 3×3×3 k-mesh): from 12 s (bands at 19 k-points) to 20 s (bands at 25 k-points) on 16 vCPUs (AMD EPYC), summing to 47 s.", "Together these used 23 vCPU-minutes."]}}